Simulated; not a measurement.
{"material": "amorphous Be₂Nd₂O₅ on GaN", "family": "amorphous insulators on GaN and silicon carbide", "design": {"channel": "GaN", "host": "Be", "guest": "Nd", "share": 0.5, "nitrogen": 0}, "what": "one periodic stack of amorphous Be₂Nd₂O₅ and GaN(0001), with two interfaces", "formula": "Be26Ga120Nd26H18N120O74", "method": "Quenched from the melt with the learned potential PET-MAD, and partly relaxed in r²SCAN (our DFT code) with the channel's inner planes held. The barriers use this stack's line-up, HSE06 edges for the channel, and dielectric-dependent PBE0 edges for the vibrating glass. The channel is two mirrored halves, whose backs are capped with hydrogen and face each other across a gap.", "check_against_measurements": {"summary": "Barriers for holes were compared with 18 photoemission values from three groups, mostly of simple oxides on GaN. A change of insulator within one group's values was 0.63 eV off, against 1.03 eV for predicting no change, but among the metal oxides alone it was hardly better than predicting no change. Barriers for electrons failed the same check (1.6 eV off, no better than no change), and oxynitrides, the interface's own dipole and the other properties are unchecked.", "properties": {"barrier for holes": {"bar": "missed, with an error in a change of 0.63 eV, where 0.5 was allowed and predicting no change gives 1.03", "least_change_taken_as_resolved": "0.65 eV"}}, "failed": {"barrier for electrons": "an error in a change of 1.63 eV, against a bar of 0.50 and 1.60 for predicting no change"}}, "known_limit": "Against 12 measured cases on GaN and SiC, ten of this method's conduction edges were within about 0.8 eV, as often high as low. MgO's was about 3 eV too low, and that of an oxide of Al and Ti 1.5 eV too high. So a change in the barrier for electrons between insulators was no better than predicting none. Where our DFT code holds a lanthanide's 4f shell in the core, it uses pslibrary's PAW files with an added f projector. That projector was set by agreement with VASP, so a repeat in VASP isn't wholly independent.", "caveats": ["The learned potential treated Nd as La. DFT has Nd with its 4f shell in the core, so the edges leave out any 4f levels.", "By our own rule, a cell is partly crystallised if its cations' strongest Bragg peak is over half a perfect crystal's. Glassy ones have 0.15 to 0.4 of it, and some lie between.", "The hybrid's gaps of these glasses can miss those of real films by about 2 eV either way. Silica's is 9.9 eV against a measured 8.9 (Afanas'ev and Stesmans, 2000), and MgO's barriers on GaN are 2.3 eV for holes and 0.1 for electrons, against a measured 1.2 and 2.8 (Supardan and colleagues, 2019)."], "quench_ps": 14.4, "partly_crystallised": false, "strongest_bragg_peak_of_the_cations": 0.164, "barriers_ev": {"electrons": 1.548, "holes": 1.163}, "r2scan_gap_at_one_k_point_ev": 2.4, "largest_force_left_ev_angstrom": 0.07, "structure_from_learned_potential": {"lattice_angstrom": [[9.567, 5.524, 0.0], [-9.567, 5.524, 0.0], [0.0, 0.0, 46.085]], "sites_fractional": [["Ga", 0.9928, 0.487, 0.612], ["Ga", 0.1687, 0.8303, 0.6096], ["Ga", 0.9918, 0.9883, 0.6083], ["Ga", 0.1682, 0.334, 0.6074], ["Ga", 0.335, 0.6645, 0.6081], ["Ga", 0.3308, 0.164, 0.6081], ["Ga", 0.5079, 0.4938, 0.607], ["Ga", 0.6615, 0.8267, 0.6059], ["Ga", 0.5016, 0.9935, 0.6082], ["Ga", 0.6611, 0.325, 0.6103], ["Ga", 0.8397, 0.6597, 0.6092], ["Ga", 0.8336, 0.163, 0.606], ["N", 0.163, 0.6578, 0.5968], ["N", 0.3347, 0.9978, 0.5952], ["N", 0.1598, 0.1602, 0.5958], ["N", 0.3393, 0.4981, 0.5945], ["N", 0.4975, 0.8274, 0.593], ["N", 0.4987, 0.3269, 0.5936], ["N", 0.6718, 0.6633, 0.5955], ["N", 0.8297, 0.9928, 0.5932], ["N", 0.6656, 0.1625, 0.5948], ["N", 0.8299, 0.4898, 0.5954], ["N", 0.0021, 0.8289, 0.5948], ["N", 0.0012, 0.3303, 0.5944], ["Ga", 0.1655, 0.665, 0.5534], ["Ga", 0.3334, 0.9995, 0.5527], ["Ga", 0.1656, 0.1657, 0.5526], ["Ga", 0.3344, 0.5002, 0.5521], ["Ga", 0.4995, 0.8329, 0.5514], ["Ga", 0.5003, 0.3323, 0.5519], ["Ga", 0.6679, 0.6662, 0.5524], ["Ga", 0.8334, 0.9994, 0.5515], ["Ga", 0.666, 0.1666, 0.5524], ["Ga", 0.8329, 0.4981, 0.5531], ["Ga", 0.0004, 0.8327, 0.5525], ["Ga", 0.0004, 0.3341, 0.5522], ["N", 0.0, 0.5, 0.5386], ["N", 0.1667, 0.8333, 0.5386], ["N", 0.0, 0.0, 0.5386], ["N", 0.1667, 0.3333, 0.5386], ["N", 0.3333, 0.6667, 0.5386], ["N", 0.3333, 0.1667, 0.5386], ["N", 0.5, 0.5, 0.5386], ["N", 0.6667, 0.8333, 0.5386], ["N", 0.5, 0.0, 0.5386], ["N", 0.6667, 0.3333, 0.5386], ["N", 0.8333, 0.6667, 0.5386], ["N", 0.8333, 0.1667, 0.5386], ["Ga", 0.0, 0.5, 0.4961], ["Ga", 0.1667, 0.8333, 0.4961], ["Ga", 0.0, 0.0, 0.4961], ["Ga", 0.1667, 0.3333, 0.4961], ["Ga", 0.3333, 0.6667, 0.4961], ["Ga", 0.3333, 0.1667, 0.4961], ["Ga", 0.5, 0.5, 0.4961], ["Ga", 0.6667, 0.8333, 0.4961], ["Ga", 0.5, 0.0, 0.4961], ["Ga", 0.6667, 0.3333, 0.4961], ["Ga", 0.8333, 0.6667, 0.4961], ["Ga", 0.8333, 0.1667, 0.4961], ["N", 0.1667, 0.6667, 0.4822], ["N", 0.3333, 1.0, 0.4822], ["N", 0.1667, 0.1667, 0.4822], ["N", 0.3333, 0.5, 0.4822], ["N", 0.5, 0.8333, 0.4822], ["N", 0.5, 0.3333, 0.4822], ["N", 0.6667, 0.6667, 0.4822], ["N", 0.8333, 1.0, 0.4822], ["N", 0.6667, 0.1667, 0.4822], ["N", 0.8333, 0.5, 0.4822], ["N", 0.0, 0.8333, 0.4822], ["N", 1.0, 0.3333, 0.4822], ["Ga", 0.1667, 0.6667, 0.4398], ["Ga", 0.3333, 1.0, 0.4398], ["Ga", 0.1667, 0.1667, 0.4398], ["Ga", 0.3333, 0.5, 0.4398], ["Ga", 0.5, 0.8333, 0.4398], ["Ga", 0.5, 0.3333, 0.4398], ["Ga", 0.6667, 0.6667, 0.4398], ["Ga", 0.8333, 1.0, 0.4398], ["Ga", 0.6667, 0.1667, 0.4398], ["Ga", 0.8333, 0.5, 0.4398], ["Ga", 0.0, 0.8333, 0.4398], ["Ga", 1.0, 0.3333, 0.4398], ["N", 0.0, 0.5, 0.4259], ["N", 0.1667, 0.8333, 0.4259], ["N", 0.0, 0.0, 0.4259], ["N", 0.1667, 0.3333, 0.4259], ["N", 0.3333, 0.6667, 0.4259], ["N", 0.3333, 0.1667, 0.4259], ["N", 0.5, 0.5, 0.4259], ["N", 0.6667, 0.8333, 0.4259], ["N", 0.5, 0.0, 0.4259], ["N", 0.6667, 0.3333, 0.4259], ["N", 0.8333, 0.6667, 0.4259], ["N", 0.8333, 0.1667, 0.4259], ["Ga", 0.0, 0.5, 0.3834], ["Ga", 0.1667, 0.8333, 0.3834], ["Ga", 0.0, 0.0, 0.3834], ["Ga", 0.1667, 0.3333, 0.3834], ["Ga", 0.3333, 0.6667, 0.3834], ["Ga", 0.3333, 0.1667, 0.3834], ["Ga", 0.5, 0.5, 0.3834], ["Ga", 0.6667, 0.8333, 0.3834], ["Ga", 0.5, 0.0, 0.3834], ["Ga", 0.6667, 0.3333, 0.3834], ["Ga", 0.8333, 0.6667, 0.3834], ["Ga", 0.8333, 0.1667, 0.3834], ["N", 0.1667, 0.6667, 0.3695], ["N", 0.3333, 1.0, 0.3695], ["N", 0.1667, 0.1667, 0.3695], ["N", 0.3333, 0.5, 0.3695], ["N", 0.5, 0.8333, 0.3695], ["N", 0.5, 0.3333, 0.3695], ["N", 0.6667, 0.6667, 0.3695], ["N", 0.8333, 1.0, 0.3695], ["N", 0.6667, 0.1667, 0.3695], ["N", 0.8333, 0.5, 0.3695], ["N", 0.0, 0.8333, 0.3695], ["N", 1.0, 0.3333, 0.3695], ["H", 0.3333, 1.0, 0.3474], ["H", 0.1667, 0.1667, 0.3474], ["H", 0.3333, 0.5, 0.3474], ["H", 0.5, 0.8333, 0.3474], ["H", 0.6667, 0.6667, 0.3474], ["H", 0.6667, 0.1667, 0.3474], ["H", 0.8333, 0.5, 0.3474], ["H", 0.0, 0.8333, 0.3474], ["H", 1.0, 0.3333, 0.3474], ["Ga", 0.0003, 0.5016, 0.9968], ["Ga", 0.1668, 0.8363, 0.9988], ["Ga", 0.9981, 0.9947, 0.0023], ["Ga", 0.1618, 0.326, 0.9977], ["Ga", 0.3368, 0.6678, 0.01], ["Ga", 0.3349, 0.1618, 0.0016], ["Ga", 0.5032, 0.4869, 0.9994], ["Ga", 0.6624, 0.8243, 0.9992], ["Ga", 0.4864, 0.9891, 0.0032], ["Ga", 0.6686, 0.3257, 0.0008], ["Ga", 0.8365, 0.6625, 0.9967], ["Ga", 0.8261, 0.1564, 0.9993], ["N", 0.1671, 0.6674, 0.0134], ["N", 0.325, 0.9952, 0.0166], ["N", 0.1681, 0.1667, 0.0138], ["N", 0.3342, 0.4954, 0.0119], ["N", 0.5036, 0.8317, 0.0166], ["N", 0.5014, 0.3255, 0.0156], ["N", 0.6676, 0.6586, 0.0124], ["N", 0.8286, 0.9917, 0.0142], ["N", 0.6604, 0.1555, 0.0143], ["N", 0.8347, 0.4965, 0.0129], ["N", 0.9975, 0.8262, 0.0141], ["N", 0.9967, 0.3312, 0.0116], ["Ga", 0.1636, 0.667, 0.0568], ["Ga", 0.3317, 0.9994, 0.0576], ["Ga", 0.1672, 0.1668, 0.0563], ["Ga", 0.3336, 0.4962, 0.0567], ["Ga", 0.5033, 0.8356, 0.0584], ["Ga", 0.5005, 0.3321, 0.057], ["Ga", 0.6679, 0.6658, 0.0553], ["Ga", 0.8325, 0.999, 0.0563], ["Ga", 0.6665, 0.1659, 0.0565], ["Ga", 0.8336, 0.5003, 0.0555], ["Ga", 0.9992, 0.8317, 0.0561], ["Ga", 0.9994, 0.3334, 0.055], ["N", 0.0, 0.5, 0.0702], ["N", 0.1667, 0.8333, 0.0702], ["N", 0.0, 0.0, 0.0702], ["N", 0.1667, 0.3333, 0.0702], ["N", 0.3333, 0.6667, 0.0702], ["N", 0.3333, 0.1667, 0.0702], ["N", 0.5, 0.5, 0.0702], ["N", 0.6667, 0.8333, 0.0702], ["N", 0.5, 0.0, 0.0702], ["N", 0.6667, 0.3333, 0.0702], ["N", 0.8333, 0.6667, 0.0702], ["N", 0.8333, 0.1667, 0.0702], ["Ga", 0.0, 0.5, 0.1127], ["Ga", 0.1667, 0.8333, 0.1127], ["Ga", 0.0, 0.0, 0.1127], ["Ga", 0.1667, 0.3333, 0.1127], ["Ga", 0.3333, 0.6667, 0.1127], ["Ga", 0.3333, 0.1667, 0.1127], ["Ga", 0.5, 0.5, 0.1127], ["Ga", 0.6667, 0.8333, 0.1127], ["Ga", 0.5, 0.0, 0.1127], ["Ga", 0.6667, 0.3333, 0.1127], ["Ga", 0.8333, 0.6667, 0.1127], ["Ga", 0.8333, 0.1667, 0.1127], ["N", 0.1667, 0.6667, 0.1266], ["N", 0.3333, 1.0, 0.1266], ["N", 0.1667, 0.1667, 0.1266], ["N", 0.3333, 0.5, 0.1266], ["N", 0.5, 0.8333, 0.1266], ["N", 0.5, 0.3333, 0.1266], ["N", 0.6667, 0.6667, 0.1266], ["N", 0.8333, 1.0, 0.1266], ["N", 0.6667, 0.1667, 0.1266], ["N", 0.8333, 0.5, 0.1266], ["N", 0.0, 0.8333, 0.1266], ["N", 1.0, 0.3333, 0.1266], ["Ga", 0.1667, 0.6667, 0.1691], ["Ga", 0.3333, 1.0, 0.1691], ["Ga", 0.1667, 0.1667, 0.1691], ["Ga", 0.3333, 0.5, 0.1691], ["Ga", 0.5, 0.8333, 0.1691], ["Ga", 0.5, 0.3333, 0.1691], ["Ga", 0.6667, 0.6667, 0.1691], ["Ga", 0.8333, 1.0, 0.1691], ["Ga", 0.6667, 0.1667, 0.1691], ["Ga", 0.8333, 0.5, 0.1691], ["Ga", 0.0, 0.8333, 0.1691], ["Ga", 1.0, 0.3333, 0.1691], ["N", 0.0, 0.5, 0.183], ["N", 0.1667, 0.8333, 0.183], ["N", 0.0, 0.0, 0.183], ["N", 0.1667, 0.3333, 0.183], ["N", 0.3333, 0.6667, 0.183], ["N", 0.3333, 0.1667, 0.183], ["N", 0.5, 0.5, 0.183], ["N", 0.6667, 0.8333, 0.183], ["N", 0.5, 0.0, 0.183], ["N", 0.6667, 0.3333, 0.183], ["N", 0.8333, 0.6667, 0.183], ["N", 0.8333, 0.1667, 0.183], ["Ga", 0.0, 0.5, 0.2254], ["Ga", 0.1667, 0.8333, 0.2254], ["Ga", 0.0, 0.0, 0.2254], ["Ga", 0.1667, 0.3333, 0.2254], ["Ga", 0.3333, 0.6667, 0.2254], ["Ga", 0.3333, 0.1667, 0.2254], ["Ga", 0.5, 0.5, 0.2254], ["Ga", 0.6667, 0.8333, 0.2254], ["Ga", 0.5, 0.0, 0.2254], ["Ga", 0.6667, 0.3333, 0.2254], ["Ga", 0.8333, 0.6667, 0.2254], ["Ga", 0.8333, 0.1667, 0.2254], ["N", 0.1667, 0.6667, 0.2393], ["N", 0.3333, 1.0, 0.2393], ["N", 0.1667, 0.1667, 0.2393], ["N", 0.3333, 0.5, 0.2393], ["N", 0.5, 0.8333, 0.2393], ["N", 0.5, 0.3333, 0.2393], ["N", 0.6667, 0.6667, 0.2393], ["N", 0.8333, 1.0, 0.2393], ["N", 0.6667, 0.1667, 0.2393], ["N", 0.8333, 0.5, 0.2393], ["N", 0.0, 0.8333, 0.2393], ["N", 1.0, 0.3333, 0.2393], ["H", 0.3333, 1.0, 0.2614], ["H", 0.1667, 0.1667, 0.2614], ["H", 0.3333, 0.5, 0.2614], ["H", 0.5, 0.8333, 0.2614], ["H", 0.6667, 0.6667, 0.2614], ["H", 0.6667, 0.1667, 0.2614], ["H", 0.8333, 0.5, 0.2614], ["H", 0.0, 0.8333, 0.2614], ["H", 1.0, 0.3333, 0.2614], ["O", 0.211, 0.3818, 0.6471], ["Nd", 0.5845, 0.9799, 0.9344], ["Nd", 0.7793, 0.2531, 0.6814], ["O", 0.9278, 0.0583, 0.7526], ["Be", 0.5833, 0.8302, 0.8845], ["O", 0.4447, 0.7702, 0.9059], ["O", 0.7338, 0.8906, 0.8189], ["Nd", 0.6104, 0.4122, 0.7352], ["O", 0.9339, 0.1742, 0.7021], ["O", 0.3899, 0.1971, 0.7454], ["O", 0.8135, 0.3344, 0.7623], ["O", 0.5522, 0.9101, 0.8557], ["O", 0.2695, 0.6172, 0.7435], ["Be", 0.9326, 0.9279, 0.7675], ["Be", 0.4197, 0.3409, 0.8052], ["Nd", 0.1779, 0.1876, 0.7627], ["Be", 0.8108, 0.9911, 0.649], ["O", 0.2949, 0.3733, 0.7937], ["Nd", 0.9509, 0.1189, 0.9278], ["Nd", 0.3704, 0.5653, 0.709], ["O", 0.4252, 0.1452, 0.8642], ["Nd", 0.2958, 0.2621, 0.9237], ["O", 0.2047, 0.28, 0.8799], ["O", 0.1696, 0.3374, 0.9572], ["O", 0.7034, 0.1593, 0.8175], ["O", 0.2088, 0.8426, 0.7108], ["O", 0.1674, 0.5292, 0.8981], ["Be", 0.516, 0.3029, 0.8555], ["O", 0.9522, 0.0274, 0.8537], ["O", 0.8347, 0.4538, 0.7118], ["Be", 0.5214, 0.2916, 0.9516], ["Be", 0.0078, 0.6808, 0.9441], ["Be", 0.74, 0.5364, 0.8611], ["O", 0.8594, 0.6672, 0.9563], ["Nd", 0.2018, 0.1313, 0.8465], ["O", 0.4796, 0.6809, 0.8173], ["O", 0.8368, 0.1385, 0.6455], ["O", 0.8903, 0.6047, 0.7596], ["O", 0.3872, 0.657, 0.6473], ["Be", 0.8793, 0.044, 0.7203], ["Be", 0.8778, 0.4717, 0.7446], ["Be", 0.5035, 0.8205, 0.6594], ["O", 0.5151, 0.287, 0.9159], ["O", 0.2282, 0.6249, 0.8448], ["O", 0.373, 0.9995, 0.9159], ["Be", 0.9102, 0.743, 0.7432], ["Nd", 0.0617, 0.7769, 0.8013], ["Be", 0.484, 0.3181, 0.66], ["Nd", 0.787, 0.4003, 0.81], ["O", 0.284, 0.8172, 0.7918], ["O", 0.4038, 0.9151, 0.9675], ["O", 0.6656, 0.8512, 0.6472], ["Nd", 0.3756, 0.8683, 0.7439], ["O", 0.0361, 0.7045, 0.9099], ["O", 0.4012, 0.5026, 0.9151], ["O", 0.4405, 0.3713, 0.8398], ["Nd", 0.6323, 0.6352, 0.9299], ["Nd", 0.7877, 0.1258, 0.8627], ["O", 0.6142, 0.2964, 0.6491], ["O", 0.0091, 0.0043, 0.9631], ["Be", 0.3626, 0.5037, 0.6457], ["O", 0.4705, 0.2884, 0.6944], ["O", 0.9233, 0.2897, 0.9046], ["O", 0.0322, 0.5467, 0.8074], ["O", 0.5797, 0.8392, 0.7492], ["Nd", 0.2432, 0.7859, 0.8861], ["O", 0.3426, 0.1583, 0.8011], ["Be", 0.333, 0.2172, 0.7142], ["Nd", 0.4512, 0.0043, 0.8247], ["Nd", 0.0289, 0.6515, 0.68], ["Be", 0.4845, 0.1404, 0.8979], ["O", 0.6756, 0.3788, 0.8565], ["O", 0.7559, 0.5853, 0.8926], ["O", 0.1519, 0.8638, 0.9579], ["O", 0.5036, 0.0731, 0.7754], ["O", 0.9387, 0.7735, 0.7087], ["O", 0.4906, 0.477, 0.649], ["Nd", 0.2684, 0.5841, 0.7936], ["Nd", 0.932, 0.8173, 0.8801], ["O", 0.2686, 0.323, 0.7188], ["Nd", 0.2632, 0.5743, 0.9407], ["O", 0.035, 0.5576, 0.958], ["O", 0.3672, 0.1462, 0.9622], ["O", 0.8571, 0.655, 0.6487], ["O", 0.6076, 0.7859, 0.9612], ["Be", 0.106, 0.905, 0.7195], ["O", 0.5969, 0.6163, 0.7226], ["O", 0.9407, 0.97, 0.6483], ["O", 0.6629, 0.3051, 0.9611], ["O", 0.0806, 0.9935, 0.9126], ["O", 0.331, 0.1826, 0.6478], ["O", 0.8216, 0.6361, 0.8346], ["O", 0.5072, 0.4343, 0.9611], ["O", 0.1897, 0.0653, 0.7062], ["Be", 0.4228, 0.1516, 0.7741], ["O", 0.059, 0.8955, 0.7541], ["O", 0.6386, 0.1538, 0.897], ["O", 0.8021, 0.1235, 0.9604], ["O", 0.6036, 0.7166, 0.8672], ["O", 0.1398, 0.8771, 0.8497], ["O", 0.1791, 0.8366, 0.6492], ["O", 0.9705, 0.3966, 0.8549], ["Be", 0.5932, 0.807, 0.8387], ["Nd", 0.1086, 0.1796, 0.6746], ["Nd", 0.6605, 0.6558, 0.8016], ["Be", 0.6139, 0.9141, 0.7132], ["Be", 0.0737, 0.9387, 0.9441], ["Nd", 0.742, 0.7216, 0.6779], ["O", 0.486, 0.8067, 0.694], ["Be", 0.0334, 0.4063, 0.8857], ["Nd", 0.3639, 0.5265, 0.8659], ["O", 0.4941, 0.9529, 0.6471], ["Nd", 0.7734, 0.3843, 0.9155], ["Nd", 0.7281, 0.0948, 0.7675], ["O", 0.9622, 0.4522, 0.6512], ["O", 0.9933, 0.9716, 0.8004], ["O", 0.7955, 0.7811, 0.7595], ["Be", 0.3255, 0.9834, 0.9493], ["Be", 0.8906, 0.964, 0.8239], ["O", 0.6236, 0.0627, 0.7175], ["Be", 0.0736, 0.5251, 0.8383], ["Be", 0.6803, 0.7818, 0.738], ["O", 0.7554, 0.9008, 0.7104], ["O", 0.737, 0.9437, 0.9016], ["Nd", 0.3603, 0.0145, 0.6753], ["O", 0.5731, 0.4142, 0.7869]]}, "structure_after_r2scan": {"lattice_angstrom": [[9.567, 5.524, 0.0], [-9.567, 5.524, 0.0], [0.0, 0.0, 46.085]], "sites_fractional": [["Ga", 0.9975, 0.4969, 0.613], ["Ga", 0.1711, 0.8386, 0.6104], ["Ga", 0.9938, 0.9958, 0.6096], ["Ga", 0.1707, 0.3399, 0.608], ["Ga", 0.3376, 0.6703, 0.6092], ["Ga", 0.3336, 0.17, 0.6089], ["Ga", 0.5095, 0.4996, 0.6076], ["Ga", 0.6641, 0.8336, 0.6069], ["Ga", 0.5016, 0.9988, 0.6084], ["Ga", 0.6634, 0.3308, 0.6105], ["Ga", 0.84, 0.6662, 0.6104], ["Ga", 0.8341, 0.1704, 0.6069], ["N", 0.1668, 0.666, 0.5974], ["N", 0.3359, 0.0039, 0.5951], ["N", 0.1624, 0.166, 0.5963], ["N", 0.341, 0.5043, 0.5947], ["N", 0.4995, 0.8324, 0.5935], ["N", 0.5009, 0.3329, 0.594], ["N", 0.673, 0.6695, 0.5958], ["N", 0.8318, 0.0, 0.5939], ["N", 0.6661, 0.1675, 0.5948], ["N", 0.8328, 0.4972, 0.5961], ["N", 0.0027, 0.8352, 0.5956], ["N", 0.0031, 0.3373, 0.5952], ["Ga", 0.166, 0.6661, 0.5539], ["Ga", 0.3335, 0.0004, 0.5529], ["Ga", 0.1658, 0.1662, 0.5531], ["Ga", 0.3348, 0.5011, 0.5524], ["Ga", 0.4996, 0.8332, 0.5518], ["Ga", 0.5005, 0.333, 0.5522], ["Ga", 0.6682, 0.6671, 0.5527], ["Ga", 0.8336, 0.0002, 0.552], ["Ga", 0.666, 0.1671, 0.5526], ["Ga", 0.8333, 0.4993, 0.5536], ["Ga", 0.0004, 0.8336, 0.5531], ["Ga", 0.0006, 0.3349, 0.5527], ["N", 0.0, 0.5, 0.5386], ["N", 0.1667, 0.8333, 0.5386], ["N", 0.0, 0.0, 0.5386], ["N", 0.1667, 0.3333, 0.5386], ["N", 0.3333, 0.6667, 0.5386], ["N", 0.3333, 0.1667, 0.5386], ["N", 0.5, 0.5, 0.5386], ["N", 0.6667, 0.8333, 0.5386], ["N", 0.5, 0.0, 0.5386], ["N", 0.6667, 0.3333, 0.5386], ["N", 0.8333, 0.6667, 0.5386], ["N", 0.8333, 0.1667, 0.5386], ["Ga", 0.0, 0.5, 0.4961], ["Ga", 0.1667, 0.8333, 0.4961], ["Ga", 0.0, 0.0, 0.4961], ["Ga", 0.1667, 0.3333, 0.4961], ["Ga", 0.3333, 0.6667, 0.4961], ["Ga", 0.3333, 0.1667, 0.4961], ["Ga", 0.5, 0.5, 0.4961], ["Ga", 0.6667, 0.8333, 0.4961], ["Ga", 0.5, 0.0, 0.4961], ["Ga", 0.6667, 0.3333, 0.4961], ["Ga", 0.8333, 0.6667, 0.4961], ["Ga", 0.8333, 0.1667, 0.4961], ["N", 0.1667, 0.6667, 0.4822], ["N", 0.3333, 1.0, 0.4822], ["N", 0.1667, 0.1667, 0.4822], ["N", 0.3333, 0.5, 0.4822], ["N", 0.5, 0.8333, 0.4822], ["N", 0.5, 0.3333, 0.4822], ["N", 0.6667, 0.6667, 0.4822], ["N", 0.8333, 1.0, 0.4822], ["N", 0.6667, 0.1667, 0.4822], ["N", 0.8333, 0.5, 0.4822], ["N", 0.0, 0.8333, 0.4822], ["N", 1.0, 0.3333, 0.4822], ["Ga", 0.1667, 0.6667, 0.4398], ["Ga", 0.3333, 1.0, 0.4398], ["Ga", 0.1667, 0.1667, 0.4398], ["Ga", 0.3333, 0.5, 0.4398], ["Ga", 0.5, 0.8333, 0.4398], ["Ga", 0.5, 0.3333, 0.4398], ["Ga", 0.6667, 0.6667, 0.4398], ["Ga", 0.8333, 1.0, 0.4398], ["Ga", 0.6667, 0.1667, 0.4398], ["Ga", 0.8333, 0.5, 0.4398], ["Ga", 0.0, 0.8333, 0.4398], ["Ga", 1.0, 0.3333, 0.4398], ["N", 0.0, 0.5, 0.4259], ["N", 0.1667, 0.8333, 0.4259], ["N", 0.0, 0.0, 0.4259], ["N", 0.1667, 0.3333, 0.4259], ["N", 0.3333, 0.6667, 0.4259], ["N", 0.3333, 0.1667, 0.4259], ["N", 0.5, 0.5, 0.4259], ["N", 0.6667, 0.8333, 0.4259], ["N", 0.5, 0.0, 0.4259], ["N", 0.6667, 0.3333, 0.4259], ["N", 0.8333, 0.6667, 0.4259], ["N", 0.8333, 0.1667, 0.4259], ["Ga", 0.0, 0.5, 0.3834], ["Ga", 0.1667, 0.8333, 0.3834], ["Ga", 0.0, 0.0, 0.3834], ["Ga", 0.1667, 0.3333, 0.3834], ["Ga", 0.3333, 0.6667, 0.3834], ["Ga", 0.3333, 0.1667, 0.3834], ["Ga", 0.5, 0.5, 0.3834], ["Ga", 0.6667, 0.8333, 0.3834], ["Ga", 0.5, 0.0, 0.3834], ["Ga", 0.6667, 0.3333, 0.3834], ["Ga", 0.8333, 0.6667, 0.3834], ["Ga", 0.8333, 0.1667, 0.3834], ["N", 0.1667, 0.6667, 0.3695], ["N", 0.3333, 1.0, 0.3695], ["N", 0.1667, 0.1667, 0.3695], ["N", 0.3333, 0.5, 0.3695], ["N", 0.5, 0.8333, 0.3695], ["N", 0.5, 0.3333, 0.3695], ["N", 0.6667, 0.6667, 0.3695], ["N", 0.8333, 1.0, 0.3695], ["N", 0.6667, 0.1667, 0.3695], ["N", 0.8333, 0.5, 0.3695], ["N", 0.0, 0.8333, 0.3695], ["N", 1.0, 0.3333, 0.3695], ["H", 0.3333, 1.0, 0.3474], ["H", 0.1667, 0.1667, 0.3474], ["H", 0.3333, 0.5, 0.3474], ["H", 0.5, 0.8333, 0.3474], ["H", 0.6667, 0.6667, 0.3474], ["H", 0.6667, 0.1667, 0.3474], ["H", 0.8333, 0.5, 0.3474], ["H", 0.0, 0.8333, 0.3474], ["H", 1.0, 0.3333, 0.3474], ["Ga", 0.0005, 0.5067, 0.9964], ["Ga", 0.167, 0.8424, 0.9986], ["Ga", 0.9963, 0.9987, 0.0018], ["Ga", 0.1607, 0.3291, 0.9967], ["Ga", 0.3374, 0.6714, 0.0089], ["Ga", 0.3353, 0.1667, 0.0008], ["Ga", 0.5042, 0.4924, 0.9983], ["Ga", 0.6628, 0.8293, 0.9982], ["Ga", 0.487, 0.9939, 0.0028], ["Ga", 0.669, 0.3302, 0.999], ["Ga", 0.8364, 0.6673, 0.9957], ["Ga", 0.825, 0.159, 0.9981], ["N", 0.168, 0.6721, 0.0131], ["N", 0.3258, 0.0005, 0.0164], ["N", 0.1679, 0.1703, 0.0133], ["N", 0.3337, 0.4983, 0.0115], ["N", 0.5036, 0.8356, 0.0161], ["N", 0.5027, 0.3305, 0.0147], ["N", 0.6678, 0.6635, 0.012], ["N", 0.8277, 0.996, 0.0141], ["N", 0.6611, 0.1611, 0.0137], ["N", 0.8343, 0.5005, 0.0123], ["N", 0.9971, 0.8305, 0.0138], ["N", 0.9962, 0.3344, 0.0109], ["Ga", 0.1639, 0.6676, 0.0565], ["Ga", 0.3316, 0.0, 0.0574], ["Ga", 0.1672, 0.1673, 0.0558], ["Ga", 0.3335, 0.4967, 0.0562], ["Ga", 0.5034, 0.8359, 0.0579], ["Ga", 0.5008, 0.3326, 0.0563], ["Ga", 0.6681, 0.6665, 0.0548], ["Ga", 0.832, 0.9995, 0.056], ["Ga", 0.6666, 0.1668, 0.0559], ["Ga", 0.8332, 0.5007, 0.055], ["Ga", 0.9989, 0.8321, 0.0558], ["Ga", 0.999, 0.3335, 0.0546], ["N", 0.0, 0.5, 0.0702], ["N", 0.1667, 0.8333, 0.0702], ["N", 0.0, 0.0, 0.0702], ["N", 0.1667, 0.3333, 0.0702], ["N", 0.3333, 0.6667, 0.0702], ["N", 0.3333, 0.1667, 0.0702], ["N", 0.5, 0.5, 0.0702], ["N", 0.6667, 0.8333, 0.0702], ["N", 0.5, 0.0, 0.0702], ["N", 0.6667, 0.3333, 0.0702], ["N", 0.8333, 0.6667, 0.0702], ["N", 0.8333, 0.1667, 0.0702], ["Ga", 0.0, 0.5, 0.1127], ["Ga", 0.1667, 0.8333, 0.1127], ["Ga", 0.0, 0.0, 0.1127], ["Ga", 0.1667, 0.3333, 0.1127], ["Ga", 0.3333, 0.6667, 0.1127], ["Ga", 0.3333, 0.1667, 0.1127], ["Ga", 0.5, 0.5, 0.1127], ["Ga", 0.6667, 0.8333, 0.1127], ["Ga", 0.5, 0.0, 0.1127], ["Ga", 0.6667, 0.3333, 0.1127], ["Ga", 0.8333, 0.6667, 0.1127], ["Ga", 0.8333, 0.1667, 0.1127], ["N", 0.1667, 0.6667, 0.1266], ["N", 0.3333, 1.0, 0.1266], ["N", 0.1667, 0.1667, 0.1266], ["N", 0.3333, 0.5, 0.1266], ["N", 0.5, 0.8333, 0.1266], ["N", 0.5, 0.3333, 0.1266], ["N", 0.6667, 0.6667, 0.1266], ["N", 0.8333, 1.0, 0.1266], ["N", 0.6667, 0.1667, 0.1266], ["N", 0.8333, 0.5, 0.1266], ["N", 0.0, 0.8333, 0.1266], ["N", 1.0, 0.3333, 0.1266], ["Ga", 0.1667, 0.6667, 0.1691], ["Ga", 0.3333, 1.0, 0.1691], ["Ga", 0.1667, 0.1667, 0.1691], ["Ga", 0.3333, 0.5, 0.1691], ["Ga", 0.5, 0.8333, 0.1691], ["Ga", 0.5, 0.3333, 0.1691], ["Ga", 0.6667, 0.6667, 0.1691], ["Ga", 0.8333, 1.0, 0.1691], ["Ga", 0.6667, 0.1667, 0.1691], ["Ga", 0.8333, 0.5, 0.1691], ["Ga", 0.0, 0.8333, 0.1691], ["Ga", 1.0, 0.3333, 0.1691], ["N", 0.0, 0.5, 0.183], ["N", 0.1667, 0.8333, 0.183], ["N", 0.0, 0.0, 0.183], ["N", 0.1667, 0.3333, 0.183], ["N", 0.3333, 0.6667, 0.183], ["N", 0.3333, 0.1667, 0.183], ["N", 0.5, 0.5, 0.183], ["N", 0.6667, 0.8333, 0.183], ["N", 0.5, 0.0, 0.183], ["N", 0.6667, 0.3333, 0.183], ["N", 0.8333, 0.6667, 0.183], ["N", 0.8333, 0.1667, 0.183], ["Ga", 0.0, 0.5, 0.2254], ["Ga", 0.1667, 0.8333, 0.2254], ["Ga", 0.0, 0.0, 0.2254], ["Ga", 0.1667, 0.3333, 0.2254], ["Ga", 0.3333, 0.6667, 0.2254], ["Ga", 0.3333, 0.1667, 0.2254], ["Ga", 0.5, 0.5, 0.2254], ["Ga", 0.6667, 0.8333, 0.2254], ["Ga", 0.5, 0.0, 0.2254], ["Ga", 0.6667, 0.3333, 0.2254], ["Ga", 0.8333, 0.6667, 0.2254], ["Ga", 0.8333, 0.1667, 0.2254], ["N", 0.1667, 0.6667, 0.2393], ["N", 0.3333, 1.0, 0.2393], ["N", 0.1667, 0.1667, 0.2393], ["N", 0.3333, 0.5, 0.2393], ["N", 0.5, 0.8333, 0.2393], ["N", 0.5, 0.3333, 0.2393], ["N", 0.6667, 0.6667, 0.2393], ["N", 0.8333, 1.0, 0.2393], ["N", 0.6667, 0.1667, 0.2393], ["N", 0.8333, 0.5, 0.2393], ["N", 0.0, 0.8333, 0.2393], ["N", 1.0, 0.3333, 0.2393], ["H", 0.3333, 1.0, 0.2614], ["H", 0.1667, 0.1667, 0.2614], ["H", 0.3333, 0.5, 0.2614], ["H", 0.5, 0.8333, 0.2614], ["H", 0.6667, 0.6667, 0.2614], ["H", 0.6667, 0.1667, 0.2614], ["H", 0.8333, 0.5, 0.2614], ["H", 0.0, 0.8333, 0.2614], ["H", 1.0, 0.3333, 0.2614], ["O", 0.2147, 0.3869, 0.6474], ["Nd", 0.5794, 0.9913, 0.9336], ["Nd", 0.7936, 0.2864, 0.682], ["O", 0.9294, 0.09, 0.7556], ["Be", 0.5633, 0.8309, 0.8855], ["O", 0.432, 0.7759, 0.9081], ["O", 0.7278, 0.9062, 0.8248], ["Nd", 0.6117, 0.4337, 0.737], ["O", 0.9499, 0.2081, 0.7038], ["O", 0.397, 0.2285, 0.7463], ["O", 0.7809, 0.3654, 0.7625], ["O", 0.5259, 0.91, 0.8559], ["O", 0.2856, 0.6367, 0.745], ["Be", 0.9323, 0.9555, 0.7698], ["Be", 0.4138, 0.3682, 0.8055], ["Nd", 0.1823, 0.208, 0.761], ["Be", 0.8124, 0.0088, 0.6504], ["O", 0.2769, 0.3815, 0.7946], ["Nd", 0.9367, 0.1146, 0.9254], ["Nd", 0.3778, 0.5862, 0.7088], ["O", 0.4172, 0.1538, 0.8629], ["Nd", 0.2914, 0.2715, 0.9236], ["O", 0.2006, 0.2836, 0.8802], ["O", 0.1646, 0.3398, 0.9561], ["O", 0.6947, 0.1762, 0.817], ["O", 0.2145, 0.8642, 0.7119], ["O", 0.1559, 0.5294, 0.8958], ["Be", 0.5048, 0.3141, 0.8555], ["O", 0.9533, 0.0364, 0.8571], ["O", 0.8464, 0.4867, 0.7124], ["Be", 0.5202, 0.3031, 0.9501], ["Be", 0.0051, 0.6857, 0.9432], ["Be", 0.7352, 0.5573, 0.8616], ["O", 0.8594, 0.6754, 0.9554], ["Nd", 0.1985, 0.1402, 0.8453], ["O", 0.48, 0.6868, 0.8161], ["O", 0.8302, 0.1529, 0.6467], ["O", 0.8975, 0.6412, 0.7608], ["O", 0.3895, 0.6633, 0.649], ["Be", 0.8868, 0.0782, 0.7225], ["Be", 0.876, 0.5056, 0.7457], ["Be", 0.5047, 0.8342, 0.6605], ["O", 0.5101, 0.2956, 0.9144], ["O", 0.2224, 0.6268, 0.8441], ["O", 0.3693, 0.0057, 0.9149], ["Be", 0.9161, 0.7772, 0.7439], ["Nd", 0.0639, 0.7935, 0.8003], ["Be", 0.4936, 0.3306, 0.6609], ["Nd", 0.7865, 0.421, 0.8128], ["O", 0.2841, 0.8301, 0.7922], ["O", 0.4068, 0.9289, 0.9669], ["O", 0.6691, 0.8644, 0.6481], ["Nd", 0.3755, 0.8758, 0.745], ["O", 0.0492, 0.721, 0.9097], ["O", 0.3947, 0.5082, 0.9143], ["O", 0.4236, 0.3768, 0.8401], ["Nd", 0.6229, 0.645, 0.9275], ["Nd", 0.768, 0.1179, 0.8615], ["O", 0.6259, 0.3101, 0.6498], ["O", 0.9975, 0.0094, 0.9628], ["Be", 0.3662, 0.5101, 0.6472], ["O", 0.4838, 0.3043, 0.6953], ["O", 0.9102, 0.2853, 0.9016], ["O", 0.0281, 0.5609, 0.8064], ["O", 0.5946, 0.8843, 0.749], ["Nd", 0.251, 0.793, 0.8842], ["O", 0.3331, 0.1666, 0.8004], ["Be", 0.3446, 0.2416, 0.7141], ["Nd", 0.4448, 0.0211, 0.8234], ["Nd", 0.027, 0.6782, 0.6803], ["Be", 0.4748, 0.1449, 0.8965], ["O", 0.6648, 0.3981, 0.8574], ["O", 0.7614, 0.6068, 0.8931], ["O", 0.1544, 0.8807, 0.9585], ["O", 0.4948, 0.0835, 0.774], ["O", 0.9466, 0.8044, 0.7094], ["O", 0.4945, 0.4855, 0.6494], ["Nd", 0.2681, 0.5972, 0.7946], ["Nd", 0.9521, 0.8281, 0.8807], ["O", 0.2791, 0.3467, 0.7175], ["Nd", 0.2485, 0.5727, 0.9383], ["O", 0.0383, 0.5685, 0.9579], ["O", 0.366, 0.1579, 0.961], ["O", 0.8547, 0.6722, 0.6501], ["O", 0.6092, 0.7954, 0.9601], ["Be", 0.1151, 0.9309, 0.7204], ["O", 0.6028, 0.6439, 0.7222], ["O", 0.9459, 0.9922, 0.6497], ["O", 0.6619, 0.3134, 0.959], ["O", 0.0806, 0.0082, 0.9134], ["O", 0.3407, 0.1927, 0.6486], ["O", 0.8207, 0.6526, 0.8347], ["O", 0.5101, 0.4469, 0.9596], ["O", 0.2002, 0.0892, 0.7069], ["Be", 0.4157, 0.1642, 0.7737], ["O", 0.0647, 0.9288, 0.7551], ["O", 0.6285, 0.1582, 0.8949], ["O", 0.7936, 0.1232, 0.9594], ["O", 0.5782, 0.7153, 0.8689], ["O", 0.1467, 0.8888, 0.8491], ["O", 0.181, 0.8556, 0.6499], ["O", 0.9512, 0.4126, 0.8539], ["Be", 0.5752, 0.807, 0.8398], ["Nd", 0.1137, 0.1946, 0.6764], ["Nd", 0.677, 0.6888, 0.8014], ["Be", 0.6215, 0.9477, 0.713], ["Be", 0.0727, 0.9514, 0.9449], ["Nd", 0.7519, 0.7518, 0.6802], ["O", 0.4912, 0.8297, 0.6951], ["Be", 0.0179, 0.4083, 0.8836], ["Nd", 0.3489, 0.5223, 0.8657], ["O", 0.4863, 0.9573, 0.6471], ["Nd", 0.758, 0.385, 0.9116], ["Nd", 0.721, 0.1307, 0.7661], ["O", 0.9764, 0.4799, 0.6527], ["O", 0.9793, 0.9694, 0.8034], ["O", 0.7984, 0.8119, 0.7594], ["Be", 0.3238, 0.9936, 0.9485], ["Be", 0.8854, 0.9711, 0.828], ["O", 0.6344, 0.0982, 0.715], ["Be", 0.0664, 0.5366, 0.8373], ["Be", 0.6884, 0.8188, 0.7381], ["O", 0.7661, 0.9351, 0.7105], ["O", 0.7209, 0.9481, 0.901], ["Nd", 0.3657, 0.0286, 0.6764], ["O", 0.567, 0.4488, 0.7883]]}, "definitions": "The barrier for holes is the channel's valence edge less the insulator's, and that for electrons is the insulator's conduction edge less the channel's. By our own rule, the glass's valence edge passes over one filled level for every 20 anions, which in oxides usually puts it 0.2 to 0.7 eV under the highest, and with nitrogen can put it further. Its conduction edge passes over up to as many empty levels that are spread over fewer than ten atoms.", "run_times": ["r²SCAN and HSE06 on the channel's crystal in our DFT code (4 atoms): 11 s on 16 vCPUs (Intel Xeon).", "melt, quench and vibrations of the glass with PET-MAD, 6 runs (117 atoms): 1,978 to 2,668 s each on 4 vCPUs (AMD EPYC).", "r²SCAN relaxation of the glass in our DFT code, 6 runs (117 atoms): 189 to 383 s each on 16 vCPUs (AMD EPYC, Intel Xeon).", "levels of the glass in our DFT code, once with HSE06 and twice with dielectric-dependent PBE0, 6 runs (117 atoms): 188 to 441 s each on 16 vCPUs (AMD EPYC, Intel Xeon).", "melt and quench of the insulator on the channel with PET-MAD, 10 runs (294 atoms): 1,024 to 3,046 s each on 16 vCPUs (AMD EPYC).", "r²SCAN relaxation of the stack in our DFT code, 10 runs (384 atoms): 385 to 905 s each on 16 vCPUs (AMD EPYC, Intel Xeon)."]}